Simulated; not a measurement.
{"formula": "Ca2PdPt4Ge3", "space_group": "P-4m2", "property": "orbital make-up of the electronic states", "method": {"name": "r²SCAN, with Löwdin's projections of the states", "program": "our DFT code", "known_error": "In our tests on 61 crystals, our DFT code and VASP agreed within 0.05 eV on a centre and 1 point on a share nine times in ten, but another choice of orbitals often changes a share by 10 to 60% of itself, and typically moves a centre by 0.1 eV, or by 0.3 for an early metal's d and 0.7 for a metal's p."}, "notes": ["Our DFT code projects the states on free atoms' orbitals, made orthogonal by Löwdin's method, and our own script averages over energy, so counts and shares are approximate.", "A shell's centre is the mean energy of the middle 80% of its filled states, over all its element's atoms, and its marks are the means around their 10% and 90% points. Its count includes its share of the bonds, so a formally empty shell has one too.", "Energies are from the Fermi level, and states are counted down to −12 eV, or −17 for Ge 4s and Ge 4p. A shell may have gaps between its marks, so its centre is a mean and needn't be a level. Weight in a distant band can pull a mark far out, and the centre too.", "Densities of states are of both spins, and are converged to about 5%, except beside narrow peaks and in dips. Those at the Fermi level are averaged over about 0.1 eV, so beside a steep edge they take in its tail.", "The rest of the states lies in shells that aren't named, such as most elements' outer s, or in no orbital, as between the atoms. Most metals' empty p shells aren't projected on, so their neighbours' counts and shares take in part of that weight.", "The empty d shell of Ca is projected on for the shares, and not for the counts.", "The d shell of Ca is wide enough to take in part of the neighbours' states, so its weight at the Fermi level can be too high.", "These states are calculated without spin–orbit coupling, which would split Pt 5d."], "values": {"filled_shells": {"Pd 4d": {"electrons_per_atom": 9.4, "centre_eV": -2.87, "lower_mark_eV": -4.9, "upper_mark_eV": -1.1}, "Pt 5d": {"electrons_per_atom": 9.1, "centre_eV": -3.88, "lower_mark_eV": -5.9, "upper_mark_eV": -1.9}, "Ge 4s": {"electrons_per_atom": 1.6, "centre_eV": -9.3, "lower_mark_eV": -11.0, "upper_mark_eV": -2.4}, "Ge 4p": {"electrons_per_atom": 3.0, "centre_eV": -4.09, "lower_mark_eV": -6.5, "upper_mark_eV": -0.7}}, "states_at_the_fermi_level_per_eV_per_atom": 0.43, "mean_states_per_eV_per_atom_in_ranges_from_the_fermi_level": {"−1.5 to 0 eV": 0.45, "−0.3 to 0 eV": 0.39, "0 to 0.3 eV": 0.51, "0 to 1.5 eV": 0.46}, "shares_at_the_fermi_level_percent": {"Ge 4p": 33, "Pt 5d": 33, "Ca 3d": 10, "Pd 4d": 9, "Ge 4s": 3, "the rest": 12}, "states_at_the_fermi_level_per_eV_per_atom_of_its_element": {"Ca 3d": 0.22, "Pd 4d": 0.37, "Pt 5d": 0.35, "Ge 4s": 0.043, "Ge 4p": 0.47}}, "structure": {"cell": {"a": 4.077, "c": 11.124}, "sites": [["Ca", "2g", 0, 0.5, 0.2428], ["Pd", "1a", 0, 0, 0], ["Pt", "1c", 0.5, 0.5, 0.5], ["Pt", "1d", 0, 0, 0.5], ["Pt", "2g", 0, 0.5, 0.8481], ["Ge", "1b", 0.5, 0.5, 0], ["Ge", "2g", 0, 0.5, 0.6343]], "relaxed_in": "r²SCAN", "starting_structure": "a calculated one from the Alexandria database"}, "ground_state": {"method": "r²SCAN", "program": "our DFT code", "energy_above_hull_meV_per_atom": 50, "magnetic_order": "none"}, "notes_on_the_results": {"notes": ["Within 1.5 eV of the Fermi level the density of states, per eV and atom and averaged over about 0.1 eV, is highest (0.83) at the lower end of that range. Within 1.5 eV of the Fermi level it is lowest (0.36) at the upper end of that range."]}, "run_times": {"this_property": ["Our DFT code, r²SCAN single point with density of states, 2 runs (10 atoms, 324 k-points, 1,536-point k-mesh for the density of states): 34 to 37 s each on 16 vCPUs (AMD EPYC).", "Of these, the runs added for the analysis of the shells (methods run: r²SCAN) used 9.9 vCPU-minutes.", "Of these, the runs added for the analysis of the Fermi level (methods run: r²SCAN) used 9.1 vCPU-minutes.", "A calculation may also rest on runs that weren't added for it."]}}